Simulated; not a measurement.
{"formula": "Sc2Co2Ni15", "space_group": "R-3m", "property": "Bader charges", "method": {"name": "r²SCAN, with Bader's analysis of the density", "program": "our DFT code", "known_error": "In our tests on over 100 crystals, our DFT code's and VASP's mean charges of an element differed by 0.01 e in the median, and by about 0.3 e at most, in perchlorates, where our DFT code's match a calculation with all the electrons."}, "notes": ["Sites are numbered by element in the order of the structure's list, and are given only where an element's atoms differ by 0.05 e or more.", "A Bader charge is not an oxidation state: in a salt it's usually smaller, and in an alloy it also counts how the atoms share the space.", "Our own script averages the atoms' charges, and gives any maximum of the density on a bond between two like atoms of a non-metal or metalloid to those atoms.", "Electrons between the atoms, as in an electride, count as an atom's unless the density has a maximum there.", "The remaining notes are on the crystal's structure and ground state.", "r²SCAN puts the magnetic metals Cr, Fe and Co too low in energy beside many of their compounds, so one that has been made can seem unstable, most of all where that element is among its competing phases.", "r²SCAN can give a metal moments that are too large, or that the real one lacks, and can choose the wrong order."], "structure": {"cell": {"a": 8.089, "c": 11.891}, "sites": [["Sc", "6c", 0, 0, 0.3389], ["Co", "6c", 0, 0, 0.0969], ["Ni", "9d", 0.5, 0, 0.5], ["Ni", "18f", 0.3023, 0, 0], ["Ni", "18h", 0.1657, 0.8343, 0.4886]], "relaxed_in": "r²SCAN", "starting_structure": "a calculated one from the Alexandria database"}, "values": {"mean_charges_e": {"Sc": 1.69, "Co": 0.16, "Ni": -0.25}, "charges_of_unlike_sites_e": {"Ni1": -0.23, "Ni2": -0.22, "Ni3": -0.28}, "mean_basin_volumes_Å3": {"Sc": 10.7, "Co": 11.5, "Ni": 12.0}}, "ground_state": {"method": "r²SCAN", "program": "our DFT code", "energy_above_hull_meV_per_atom": 46, "magnetic_order": "ferromagnetic"}, "run_times": {"this_property": ["Our DFT code, r²SCAN single point with Bader charges (19 atoms, 500 k-points, spin-polarised): 92 s on 16 vCPUs (Intel Xeon)."]}}